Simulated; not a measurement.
{"formula": "Sr2InRhO6", "space_group": "P2_1/c", "property": "Bader charges", "method": {"name": "r²SCAN, with Bader's analysis of the density", "program": "our DFT code", "known_error": "In our tests on over 100 crystals, our DFT code's and VASP's mean charges of an element differed by 0.01 e in the median, and by about 0.3 e at most, in perchlorates, where our DFT code's match a calculation with all the electrons."}, "notes": ["Sites are numbered by element in the order of the structure's list, and are given only where an element's atoms differ by 0.05 e or more.", "A Bader charge is not an oxidation state: in a salt it's usually smaller, and in an alloy it also counts how the atoms share the space.", "Our own script averages the atoms' charges, and gives any maximum of the density on a bond between two like atoms of a non-metal or metalloid to those atoms.", "The remaining notes are on the crystal's structure and ground state.", "r²SCAN can choose the wrong magnetic order, or give one to a crystal that really has none."], "caution": "The crystal's structure or ground state is in some doubt; see the notes after the results.", "values": {"mean_charges_e": {"Sr": 1.63, "In": 1.98, "Rh": 1.85, "O": -1.18}, "charges_of_unlike_sites_e": {"O1": -1.2, "O2": -1.14, "O3": -1.2}, "mean_basin_volumes_Å3": {"Sr": 15.9, "In": 11.1, "Rh": 10.0, "O": 12.9}}, "structure": {"cell": {"a": 5.674, "b": 5.7, "c": 9.81, "beta": 124.75}, "sites": [["Sr", "4e", 0.2566, 0.0327, 0.751], ["In", "2a", 0, 0, 0], ["Rh", "2d", 0.5, 0, 0.5], ["O", "4e", 0.1887, 0.0186, 0.2592], ["O", "4e", 0.2673, 0.702, 0.0336], ["O", "4e", 0.3356, 0.2235, 0.0413]], "relaxed_in": "r²SCAN", "starting_structure": "a calculated one from the Alexandria database"}, "ground_state": {"method": "r²SCAN", "program": "our DFT code", "energy_above_hull_meV_per_atom": 0, "magnetic_order": "antiferromagnetic", "kind_of_order_is_decided_in_this_method": false}, "notes_on_the_results": {"notes": ["The remaining notes are on the crystal's structure and ground state.", "The magnetic order is undecided, since the lowest states are too close to rank with confidence.", "Without a U, the gap in r²SCAN of a compound with moments on an open d shell can be several times too narrow.", "The ground state leaves out spin–orbit coupling, which is strong on Rh, and can change or remove the moments, and with them the order and any gap."]}, "run_times": {"this_property": ["Our DFT code, r²SCAN single point with Bader charges (40 atoms, 180 k-points, spin-polarised): 2.7 min on 16 vCPUs (AMD EPYC)."]}}